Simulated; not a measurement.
{"formula": "Pb(OH)I", "space_group": "Pnma", "property": "point defect", "of": {"defect": "O vacancy"}, "method": {"name": "HSE06 supercell at one k-point, with the atoms held where r²SCAN left them after a search in PBEsol, and corrected for its size", "program": "VASP 6.6.1, with our DFT code for the band gap and the permittivities, and pydefect 0.10.1 for the correction", "known_error": "Seven anion vacancies' levels were 0.5 eV from measured ones on average."}, "notes": ["Charges from +4 to −2 were calculated, in a supercell of 64 atoms whose images lie 11.6 Å apart. There, at one mean-value k-point, away from Γ, VASP relaxed 14 defect structures with PBEsol, and then, with r²SCAN, the best at each charge that the defect held. A relaxation stops, often at its first step in the second functional, once it is predicted to gain under 4 meV more in the first or 8 meV in the second, and that gain is counted. One that runs out of steps may have up to 50 meV left. The size correction (after Kumagai and Oba) uses a static permittivity of 16 to 40 by axis.", "In such a compound of Pb, HSE06's gap may be too wide as well as too narrow, and the levels' depths err with it.", "The remaining notes are on the crystal's structure and ground state.", "The gap in r²SCAN is typically 20 to 30% too narrow, by our tests.", "With spin–orbit coupling a gap in r²SCAN is usually too narrow, so it needn't be nearer the real one than the gap without."], "caution": "Some of these results are doubtful; see the notes after them.", "values": {"host_band_gap_eV": 3.68, "stable_charges": [2, 0, -2], "transition_levels": [{"charges": "+2/0", "above_valence_band_eV": 1.31, "below_conduction_band_eV": 2.37}, {"charges": "0/-2", "above_valence_band_eV": 3.34, "below_conduction_band_eV": 0.34}]}, "structure": {"cell": {"a": 7.915, "b": 4.233, "c": 10.557}, "sites": [["Pb", "4c", 0.1803, 0.25, 0.0794], ["O", "4c", 0.3858, 0.25, 0.4656], ["H", "4c", 0.3146, 0.25, 0.3911], ["I", "4c", 0.4483, 0.25, 0.8189]], "relaxed_in": "r²SCAN", "starting_structure": "a measured one from the Crystallography Open Database"}, "ground_state": {"method": "r²SCAN", "program": "our DFT code", "energy_above_hull_meV_per_atom": 0, "magnetic_order": "none"}, "notes_on_the_results": {"notes": ["VASP then ran HSE06 on five of the defect's structures and on the perfect cell, with the atoms held. Those are the states that were stable in r²SCAN or might become so, and the hybrid hasn't tested any other charge. The valence-band top is the perfect cell's highest level, moved by r²SCAN's step from its k-point to the true top, and the gap of 3.7 eV is HSE06's by our DFT code. These values leave out spin–orbit coupling, which narrows the ground state's gap by 0.61 eV.", "As the Fermi level rises through the gap, the defect's charge goes from +2 to 0, then −2. (+2/0) lies 1.31 eV above the valence-band top and 2.37 eV below the conduction-band bottom. It takes more than one electron at once (negative U), and there the charge +1 lies 1.20 eV higher. (0/−2) lies 3.34 eV above the valence-band top and 0.34 eV below the conduction-band bottom. It takes more than one electron at once (negative U), and there the charge −1 lies 0.16 eV higher.", "Counting from the valence-band top, the study from r²SCAN's energies, in the same gap, has (+2/0) at 1.27 eV; (0/−2) at 3.36 eV.", "At a charge of +2, one H atom nearby moves 2.1 Å away from the site, and then has 2 I at 1.84 to 2.02 Å. At a charge of 0, one H atom nearby moves 1.1 Å, into the empty site, and then has 3 Pb at 2.08 to 2.51 Å. At a charge of −2, one H atom nearby moves 1.3 Å, into the empty site, and then has 2 Pb at 1.96 to 2.19 Å.", "At a charge of 0 it has in effect become H on O's site beside a vacancy of H. No barrier to that change was calculated, so a plain vacancy may persist, with other levels. Only the nearest neighbours are listed, so longer bonds may be left out."]}, "run_times": {"this_property": ["Our DFT code, r²SCAN single point, 2 runs (16 atoms): 9 s (36 k-points) and 16 s (120 k-points) on 4 vCPUs (AMD EPYC).", "Our DFT code, HSE06 single point with band energies (16 atoms, 20 k-points, bands at 7 k-points): 76 s on 16 vCPUs (Intel Xeon).", "Our DFT code, r²SCAN single point with band energies (16 atoms, 72 k-points, bands at 4 k-points): 9 s on 4 vCPUs (AMD EPYC).", "Our DFT code, r²SCAN DFPT Γ-point phonons, permittivity and Born charges with their ground state (16 atoms, 36 k-points, further k-points of its own for the field's response): 45 s on 16 vCPUs (AMD EPYC).", "Our DFT code, r²SCAN DFPT Γ-point phonons with their ground state (16 atoms, 120 k-points): 45 s on 16 vCPUs (AMD EPYC).", "pydefect, finite-size charge corrections, 20 runs: 1 to 4 s each on 4 vCPUs (AMD EPYC), summing to 46 s.", "Its runs, timed or not, include those on the perfect crystal, and the semilocal search for the defect's structures."]}}